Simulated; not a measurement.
{"material": "amorphous SiO₂/largely crystalline HfO₂ with an oxide layer of 75% Ra and 25% Ta", "family": "dipole layers between amorphous silica and largely crystalline hafnia", "design": {"dopant": "Ra", "codopant": "Ta", "share": 25}, "added_cations_1e14_per_cm2": {"Ra": 5.44, "Ta": 1.81}, "method": "Learned potentials made this structure. NEP89 quenched the two films, and PET-MAD relaxed them, and then, with every mass set to 25 u, melted the middle of the stack at 5000 K, held it at 3200 K for 4.5 ps, cooled it to 1400 K in 9 ps and then to 100 K, and relaxed it. r²SCAN at 500 eV (PAW, Γ point, dipole correction) then relaxed it for up to 12 steps, towards 0.12 eV/Å. Atoms tagged 0 stayed where the potentials put them, and those tagged 2 moved as one body. The undoped stacks' and crystalline oxides' values were calculated beforehand in the DFT code, with the same PAW files. A threshold shift is the vacuum step of a blank, which is the same stack with a layer of HfO₂, less this stack's.", "check_against_measurements": "This method missed its check: for six elements, differences between mean shifts were 0.32 V off, where 0.25 was allowed and predicting no change gives 0.44. That supports a large change's direction, and not its size. The other quantities are unchecked. No measured shift was compared for Ra.", "limits": "There is no silicon channel, gate metal or fixed charge, and the layer was put at the interface by hand. The potentials have no explicit long-range electrostatics. PET-MAD's energies favour large dipoles more than r²SCAN's do, so it probably exaggerates differences between layers. The slab's free faces can set its gap. The melt's height is fixed by an assumed volume for each oxide, which the added thickness mostly repeats.", "note": "This is one small glass. Its step scatters from glass to glass by 0.6 to 1.2 V, depending on the layer, so only the mean of many is a prediction. A state's shares are as the DFT code divides it among the atoms, and another division would give other shares.", "zero_of_the_shifts": "The blank only adds HfO₂ to HfO₂, which should shift nothing, yet its vacuum step lies 0.26 ± 0.05 V from that of the stack with no layer, for an unknown cause. So the zero of these shifts is unsure by about that much, and those from the blank were mostly more negative than the measured ones.", "threshold_shift_of_all_cells_V": {"mean": -0.951, "standard_error": 0.089, "cells": 128, "mean_from_the_stack_with_no_layer": -0.686}, "r2SCAN": {"vacuum_step_hafnia_less_silica_eV": -2.263, "slab_gap_eV": 3.47, "highest_filled_state_shares": {"O": 0.92, "Si": 0.04, "Hf": 0.0, "Ra": 0.04, "Ta": 0.0}, "lowest_empty_state_shares": {"O": 0.45, "Si": 0.0, "Hf": 0.52, "Ra": 0.03, "Ta": 0.0}, "threshold_shift_V": 1.033, "largest_force_left_eV_per_angstrom": 0.12, "dopants": {"Ra": {"effective_coordination_number": 6.37, "oxygen_bond_angstrom": 2.814, "share_of_its_oxygens_on_Si": 0.26, "share_of_its_oxygens_on_Hf": 0.71}, "Ta": {"effective_coordination_number": 4.59, "oxygen_bond_angstrom": 1.913, "share_of_its_oxygens_on_Si": 0.33, "share_of_its_oxygens_on_Hf": 0.33}}, "Si_O_Si_bridges": 45, "oxygens_on_one_Si": 6, "O_O_bonds": 0}, "structure_from_the_learned_potentials": {"cell_angstrom": [10.5, 10.5, 30.0], "elements": "O Si O O Si Si O O O O O Si O Si O Si O O Si O O O O Si Si O Si O Si O Si O O O Si Si O O Si O O O Si O Si O Si Si Si O O O Si Si O O O Si O O O O O O O Si O O O O O O O O O Hf Hf O O O O O O O O Hf O O O O O O O Hf O O O O O O Hf Hf O O O O Hf O Hf Hf O O O Hf Hf O O O O Hf O O O Hf O Hf O O O Hf Hf Hf O Hf O Hf O Hf Hf Hf Hf O O Hf O O O O O Ra Ra O O Ta Ra O O Ra Ta O Ra O Ra", "tags": "1000001100100110001011011011110010101011100100010011000011100010000010102122111222221221122212122111122111111221111212211121222222222211112211111111111111111111111", "positions_angstrom": [[8.608, 9.188, 9.57], [5.124, 1.172, 6.206], [5.323, 3.706, 8.544], [8.865, 1.651, 5.908], [7.66, 2.62, 6.427], [10.136, 1.412, 6.878], [7.851, 4.557, 10.933], [3.537, 0.573, 10.348], [8.237, 4.099, 6.175], [4.528, 6.225, 8.55], [9.797, 5.29, 12.44], [8.641, 9.618, 8.035], [7.549, 8.554, 5.184], [2.493, 1.544, 11.136], [1.785, 0.7, 12.322], [0.167, 6.698, 8.57], [8.772, 8.165, 7.333], [3.753, 8.69, 9.01], [2.798, 9.941, 9.407], [9.89, 0.076, 7.757], [10.196, 3.948, 10.172], [0.946, 8.702, 12.966], [0.75, 8.021, 7.773], [9.391, 5.169, 10.82], [0.929, 9.856, 11.902], [2.434, 0.303, 8.069], [7.396, 8.741, 10.589], [7.799, 7.668, 11.66], [3.153, 4.349, 11.402], [3.173, 4.378, 9.824], [5.025, 7.752, 8.594], [9.002, 6.321, 5.365], [6.309, 2.348, 10.383], [10.246, 2.674, 7.907], [8.621, 0.746, 11.338], [6.013, 2.256, 8.74], [9.823, 10.381, 12.013], [3.163, 4.462, 7.146], [10.392, 2.496, 9.533], [3.272, 2.782, 11.816], [6.333, 3.659, 12.944], [3.552, 1.296, 5.825], [1.809, 5.321, 6.844], [1.348, 2.026, 10.074], [9.44, 5.14, 6.393], [1.423, 5.681, 8.397], [2.34, 0.419, 6.459], [0.757, 4.876, 13.101], [8.935, 7.883, 5.725], [7.305, 10.165, 7.311], [1.493, 9.508, 10.354], [1.024, 5.972, 14.259], [4.047, 4.688, 8.538], [1.264, 8.144, 6.224], [5.156, 1.198, 7.843], [0.493, 4.634, 6.124], [6.151, 8.195, 9.686], [7.128, 3.199, 11.543], [8.172, 2.093, 12.194], [9.471, 5.82, 7.871], [0.996, 1.225, 6.054], [10.416, 8.448, 5.32], [0.677, 3.418, 13.82], [2.024, 6.709, 5.978], [6.22, 2.295, 5.715], [6.49, 9.203, 6.263], [7.465, 2.416, 8.031], [5.609, 8.139, 7.118], [10.028, 6.547, 10.122], [2.268, 9.375, 5.937], [9.247, 1.44, 10.006], [5.518, 10.246, 5.528], [4.528, 5.042, 24.766], [2.446, 4.207, 16.776], [7.013, 10.291, 22.999], [8.488, 3.292, 24.386], [9.29, 6.78, 17.539], [0.719, 8.616, 21.14], [10.421, 5.215, 16.852], [1.763, 3.288, 23.0], [4.531, 8.54, 24.763], [7.01, 3.292, 23.003], [9.735, 3.3, 22.798], [4.531, 1.541, 24.763], [3.397, 6.992, 16.43], [5.898, 5.042, 23.293], [4.488, 10.293, 22.806], [4.339, 5.199, 12.096], [1.388, 0.003, 18.422], [1.763, 6.788, 23.002], [2.088, 1.536, 24.813], [9.783, 1.543, 24.752], [8.078, 2.328, 20.646], [0.65, 5.039, 23.285], [5.812, 8.549, 21.046], [7.342, 8.542, 24.814], [2.088, 5.036, 24.815], [0.384, 1.229, 21.06], [0.27, 7.757, 16.4], [5.758, 1.549, 21.252], [7.8, 4.337, 20.352], [0.653, 8.537, 23.283], [4.484, 6.794, 22.808], [5.118, 5.504, 18.207], [0.19, 6.817, 19.077], [7.648, 6.234, 16.422], [4.336, 3.884, 17.594], [9.047, 0.728, 18.92], [8.992, 0.539, 20.888], [0.653, 1.538, 23.282], [7.344, 1.54, 24.813], [7.657, 1.543, 16.628], [7.966, 6.619, 19.461], [1.714, 10.29, 20.274], [4.444, 2.981, 20.673], [2.088, 8.539, 24.814], [8.553, 9.023, 20.598], [7.012, 6.791, 23.004], [1.766, 10.289, 22.997], [1.544, 6.267, 16.125], [5.703, 8.089, 17.733], [5.319, 2.552, 18.75], [9.781, 5.044, 24.759], [7.323, 1.771, 18.481], [9.783, 8.54, 24.754], [8.489, 6.79, 24.387], [4.483, 3.297, 22.808], [9.736, 6.792, 22.798], [7.341, 5.041, 24.816], [3.234, 3.287, 24.392], [8.489, 10.29, 24.384], [5.9, 1.541, 23.292], [9.739, 10.292, 22.798], [3.235, 10.287, 24.389], [3.417, 9.246, 19.817], [5.637, 6.486, 16.512], [3.208, 4.0, 19.468], [9.644, 7.198, 20.658], [3.235, 6.787, 24.392], [5.901, 8.542, 23.291], [4.894, 10.308, 20.689], [5.857, 4.634, 21.024], [9.547, 5.106, 20.895], [7.101, 8.545, 19.148], [2.922, 1.501, 15.6], [0.371, 2.452, 16.34], [3.264, 4.105, 14.315], [8.48, 8.642, 17.732], [8.002, 3.751, 18.49], [3.654, 9.744, 17.019], [9.207, 7.803, 13.595], [5.502, 6.397, 14.428], [1.762, 4.983, 11.879], [4.958, 4.724, 13.842], [3.646, 6.663, 20.216], [5.411, 4.271, 15.887], [3.24, 1.251, 20.58], [0.572, 3.467, 19.037], [1.879, 2.95, 15.353], [7.293, 10.278, 11.28], [8.46, 3.689, 15.406], [6.272, 10.474, 19.151], [9.992, 10.431, 16.598]]}, "structure_after_r2SCAN": {"cell_angstrom": [10.5, 10.5, 30.0], "elements": "O Si O O Si Si O O O O O Si O Si O Si O O Si O O O O Si Si O Si O Si O Si O O O Si Si O O Si O O O Si O Si O Si Si Si O O O Si Si O O O Si O O O O O O O Si O O O O O O O O O Hf Hf O O O O O O O O Hf O O O O O O O Hf O O O O O O Hf Hf O O O O Hf O Hf Hf O O O Hf Hf O O O O Hf O O O Hf O Hf O O O Hf Hf Hf O Hf O Hf O Hf Hf Hf Hf O O Hf O O O O O Ra Ra O O Ta Ra O O Ra Ta O Ra O Ra", "tags": "1000001100100110001011011011110010101011100100010011000011100010000010102122111222221221122212122111122111111221111212211121222222222211112211111111111111111111111", "positions_angstrom": [[8.61, 9.183, 9.564], [5.124, 1.172, 6.206], [5.323, 3.706, 8.544], [8.865, 1.651, 5.908], [7.66, 2.62, 6.427], [10.136, 1.412, 6.878], [7.874, 4.514, 10.856], [3.548, 0.59, 10.34], [8.237, 4.099, 6.175], [4.528, 6.225, 8.55], [9.808, 5.254, 12.402], [8.641, 9.618, 8.035], [7.549, 8.554, 5.184], [2.496, 1.558, 11.126], [1.805, 0.708, 12.318], [0.167, 6.698, 8.57], [8.772, 8.165, 7.333], [3.753, 8.69, 9.01], [2.811, 9.948, 9.408], [9.89, 0.076, 7.757], [10.234, 3.956, 10.158], [1.058, 8.716, 12.972], [0.75, 8.021, 7.773], [9.394, 5.169, 10.787], [0.968, 9.851, 11.896], [2.434, 0.303, 8.069], [7.411, 8.704, 10.593], [7.82, 7.608, 11.632], [3.187, 4.375, 11.354], [3.147, 4.312, 9.774], [5.025, 7.752, 8.594], [9.002, 6.321, 5.365], [6.314, 2.316, 10.376], [10.246, 2.674, 7.907], [8.646, 0.712, 11.319], [6.013, 2.256, 8.74], [9.859, 10.355, 11.98], [3.163, 4.462, 7.146], [10.398, 2.497, 9.531], [3.245, 2.812, 11.813], [6.416, 3.677, 12.893], [3.552, 1.296, 5.825], [1.809, 5.321, 6.844], [1.345, 2.006, 10.062], [9.44, 5.14, 6.393], [1.423, 5.681, 8.397], [2.34, 0.419, 6.459], [0.812, 4.876, 12.984], [8.935, 7.883, 5.725], [7.305, 10.165, 7.311], [1.514, 9.512, 10.345], [1.047, 5.948, 14.156], [4.047, 4.688, 8.538], [1.264, 8.144, 6.224], [5.156, 1.198, 7.843], [0.493, 4.634, 6.124], [6.152, 8.188, 9.682], [7.167, 3.169, 11.507], [8.201, 2.062, 12.18], [9.471, 5.82, 7.871], [0.996, 1.225, 6.054], [10.416, 8.448, 5.32], [0.814, 3.387, 13.613], [2.024, 6.709, 5.978], [6.22, 2.295, 5.715], [6.49, 9.203, 6.263], [7.465, 2.416, 8.031], [5.609, 8.139, 7.118], [10.03, 6.552, 10.107], [2.268, 9.375, 5.937], [9.247, 1.442, 9.992], [5.518, 10.246, 5.528], [4.878, 5.052, 24.548], [2.631, 4.066, 16.636], [7.362, 10.301, 22.78], [8.837, 3.301, 24.167], [9.527, 6.762, 17.348], [1.059, 8.641, 20.939], [10.637, 5.167, 16.76], [2.112, 3.298, 22.781], [4.88, 8.55, 24.544], [7.359, 3.302, 22.785], [10.085, 3.31, 22.58], [4.88, 1.551, 24.545], [3.579, 6.847, 16.398], [6.247, 5.052, 23.075], [4.838, 10.303, 22.588], [4.444, 5.191, 11.94], [1.678, 0.128, 18.247], [2.112, 6.798, 22.784], [2.438, 1.546, 24.595], [10.132, 1.553, 24.533], [8.427, 2.37, 20.466], [0.999, 5.048, 23.066], [6.125, 8.577, 20.849], [7.692, 8.552, 24.596], [2.437, 5.046, 24.596], [0.708, 1.241, 20.853], [0.503, 7.71, 16.213], [6.095, 1.556, 21.036], [8.141, 4.364, 20.113], [1.002, 8.547, 23.064], [4.834, 6.803, 22.589], [5.448, 5.439, 18.038], [0.488, 6.936, 18.841], [7.89, 6.244, 16.163], [4.535, 3.875, 17.446], [9.355, 0.798, 18.687], [9.315, 0.577, 20.64], [1.002, 1.547, 23.064], [7.693, 1.55, 24.595], [7.851, 1.492, 16.403], [8.271, 6.63, 19.245], [2.058, 10.324, 20.063], [4.758, 2.986, 20.466], [2.438, 8.549, 24.595], [8.879, 9.056, 20.332], [7.361, 6.801, 22.785], [2.115, 10.299, 22.778], [1.729, 6.181, 15.982], [5.917, 8.061, 17.562], [5.571, 2.539, 18.536], [10.131, 5.053, 24.541], [7.589, 1.766, 18.236], [10.132, 8.55, 24.536], [8.838, 6.799, 24.168], [4.832, 3.306, 22.59], [10.085, 6.802, 22.579], [7.69, 5.051, 24.598], [3.583, 3.297, 24.174], [8.838, 10.3, 24.165], [6.25, 1.55, 23.073], [10.088, 10.302, 22.579], [3.585, 10.297, 24.171], [3.736, 9.3, 19.546], [5.883, 6.453, 16.359], [3.493, 4.018, 19.309], [9.975, 7.234, 20.426], [3.584, 6.797, 24.174], [6.25, 8.552, 23.073], [5.212, 10.323, 20.445], [6.207, 4.639, 20.826], [9.91, 5.124, 20.635], [7.376, 8.551, 18.898], [3.111, 1.458, 15.349], [0.546, 2.412, 16.077], [3.324, 4.28, 14.192], [8.696, 8.637, 17.47], [8.27, 3.741, 18.262], [3.753, 9.625, 16.708], [9.28, 7.767, 13.611], [5.578, 6.488, 14.29], [1.825, 5.101, 11.781], [5.057, 4.806, 13.729], [4.046, 6.711, 19.953], [5.556, 4.284, 15.683], [3.566, 1.27, 20.45], [0.792, 3.251, 18.697], [2.068, 2.909, 15.139], [7.32, 10.243, 11.286], [8.655, 3.64, 15.151], [6.588, 10.478, 18.934], [10.264, 10.398, 16.348]]}, "run_times": ["melt and quench of 2 cells with the learned potential PET-MAD, 64 runs (163 atoms): 2,093 to 5,482 s each on 4 vCPUs (AMD EPYC, Intel Xeon).", "r²SCAN relaxation, 128 runs (163 atoms): 359 to 2,235 s each on 16 vCPUs (AMD EPYC, Intel Xeon).", "HSE06 single point, 4 runs (163 atoms): 521 to 1,198 s each on 16 vCPUs (AMD EPYC, Intel Xeon)."]}